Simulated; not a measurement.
{"formula": "TiTa2Nb6", "space_group": "C2/m", "property": "orbital make-up of the electronic states", "method": {"name": "r²SCAN, with Löwdin's projections of the states", "program": "our DFT code", "known_error": "In our tests on 61 crystals, our DFT code and VASP agreed within 0.05 eV on a centre and 1 point on a share nine times in ten, but another choice of orbitals often changes a share by 10 to 60% of itself, and typically moves a centre by 0.1 eV, or by 0.3 for an early metal's d and 0.7 for a metal's p."}, "notes": ["Our DFT code projects the states on free atoms' orbitals, made orthogonal by Löwdin's method, and our own script averages over energy, so counts and shares are approximate.", "A shell's centre is the mean energy of the middle 80% of its filled states, over all its element's atoms, and its marks are the means around their 10% and 90% points. Its count includes its share of the bonds, so a formally empty shell has one too.", "Energies are from the Fermi level, and states are counted down to −17 eV. A shell may have gaps between its marks, so its centre is a mean and needn't be a level. Weight in a distant band can pull a mark far out, and the centre too.", "Densities of states are of both spins, and are converged to about 5%, except beside narrow peaks and in dips. Those at the Fermi level are averaged over about 0.1 eV, so beside a steep edge they take in its tail.", "The rest of the states lies in shells that aren't named, such as most elements' outer s, or in no orbital, as between the atoms. Most metals' empty p shells aren't projected on, so their neighbours' counts and shares take in part of that weight.", "These states are calculated without spin–orbit coupling, which would split Ta 5d."], "structure": {"cell": {"a": 13.575, "b": 4.68, "c": 5.458, "beta": 111.57}, "sites": [["Ti", "2a", 0, 0, 0], ["Ta", "4i", 0.1118, 0, 0.5679], ["Nb", "4i", 0.2266, 0, 0.1243], ["Nb", "4i", 0.3373, 0, 0.6723], ["Nb", "4i", 0.4468, 0, 0.2243]], "relaxed_in": "r²SCAN", "starting_structure": "a calculated one from the Alexandria database"}, "values": {"filled_shells": {"Ti 3d": {"electrons_per_atom": 2.7, "centre_eV": -1.25, "lower_mark_eV": -3.0, "upper_mark_eV": -0.2}, "Ta 5d": {"electrons_per_atom": 3.9, "centre_eV": -1.7, "lower_mark_eV": -3.3, "upper_mark_eV": -0.3}, "Nb 4d": {"electrons_per_atom": 4.3, "centre_eV": -1.66, "lower_mark_eV": -3.4, "upper_mark_eV": -0.3}}, "states_at_the_fermi_level_per_eV_per_atom": 1.37, "mean_states_per_eV_per_atom_in_ranges_from_the_fermi_level": {"−1.5 to 0 eV": 1.53, "−0.3 to 0 eV": 1.48, "0 to 0.3 eV": 1.25, "0 to 1.5 eV": 0.71}, "shares_at_the_fermi_level_percent": {"Nb 4d": 54, "Ta 5d": 18, "Ti 3d": 14, "the rest": 15}, "states_at_the_fermi_level_per_eV_per_atom_of_its_element": {"Ti 3d": 1.68, "Ta 5d": 1.09, "Nb 4d": 1.1}}, "ground_state": {"method": "r²SCAN", "program": "our DFT code", "energy_above_hull_meV_per_atom": 14, "magnetic_order": "none"}, "notes_on_the_results": {"notes": ["Within 1.5 eV of the Fermi level the density of states, per eV and atom and averaged over about 0.1 eV, is highest (2.08) at −1.40 eV. It stays above half of that from −1.68 to +0.38 eV, which reaches beyond those 1.5 eV. Within 1.5 eV of the Fermi level it is lowest (0.39) at +1.05 eV."]}, "run_times": {"this_property": ["Our DFT code, r²SCAN single point with density of states (9 atoms, 448 k-points, 2,925-point k-mesh for the density of states): 55 s on 16 vCPUs (AMD EPYC)."]}}